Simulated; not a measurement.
{"formula": "Ba2AuP2", "space_group": "C2/m", "property": "band gap", "method": {"name": "HSE06, without phonons or spin–orbit coupling, but for the values that name the coupling", "program": "dft", "known_error": "In our tests on 27 semiconductors to which it gave under 1 eV, HSE06 missed the measured gap by 0.2 eV on average."}, "notes": ["The change that spin–orbit coupling makes to the gap is from HSE06 made self-consistent with it.", "In our tests on 16 gaps under 4 eV, HSE06 with the coupling was 0.2 eV narrower than measured on average, and it can be 1 eV narrower in an ionic crystal.", "Coordinates of k are in the reciprocal axes of the conventional cell.", "The remaining notes are on the crystal's structure and ground state.", "The ground state's two gaps alone don't show whether spin–orbit coupling has inverted the bands."], "caution": "Some of these results are doubtful; see the notes after them.", "values": {"band_gap_eV": 0.2, "gap_type": "direct", "valence_top_at": "zone-boundary point k = (1, 0, 0)", "conduction_bottom_at": "zone-boundary point k = (1, 0, 0)", "least_direct_gap_eV": 0.2, "band_gap_with_spin_orbit_eV": 0.32, "gap_type_with_spin_orbit": "indirect", "least_direct_gap_with_spin_orbit_eV": 0.37}, "structure": {"cell": {"a": 11.718, "b": 4.401, "c": 11.198, "beta": 108.88}, "sites": [["Ba", "4i", 0.0859, 0, 0.4053], ["Ba", "4i", 0.2973, 0, 0.8526], ["Au", "4i", 0.4298, 0, 0.1751], ["P", "4i", 0.0408, 0, 0.921], ["P", "4i", 0.3466, 0, 0.3554]], "relaxed_in": "r²SCAN+rVV10", "starting_structure": "a calculated one from the Alexandria database"}, "ground_state": {"method": "r²SCAN+rVV10", "program": "dft", "energy_above_hull_meV_per_atom": 51, "band_gap_eV": 0.0, "band_gap_with_spin_orbit_eV": 0.06, "magnetic_order": "none"}, "notes_on_the_results": {"notes": ["In so narrow a gap the coupling may have inverted the bands, which this calculation doesn't check.", "The remaining notes are on the crystal's structure and ground state.", "The ground state's bands, in r²SCAN+rVV10, touch or overlap only slightly, and that functional can close a real gap."]}, "run_times": {"this_property": ["HSE06 single point with band energies, 9 runs (10 atoms): from 18 s (25 k-points, bands at 5 k-points) to 44 s (54 k-points, bands at 5 k-points) on 16 vCPUs (Intel Xeon), summing to 4.0 min.", "HSE06+SOC single point with band energies, 3 runs (10 atoms, 36 k-points): from 3.5 min (bands at 2 k-points) to 6.1 min (bands at 5 k-points) on 16 vCPUs (Intel Xeon), summing to 14 min.", "Together these used 4.9 vCPU-hours."]}}